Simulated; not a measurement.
{"formula": "RbBaNbSe4", "space_group": "P2_1/m", "property": "band gap", "method": {"name": "HSE06, without phonons or spin–orbit coupling, but for the values that name the coupling", "program": "dft", "known_error": "In our tests on 150 semiconductors to which it gave 1 to 4 eV, HSE06 missed the measured gap by 0.3 eV on average, and was up to about 1 eV too narrow in ionic ones."}, "notes": ["HSE06's band edges were sought on its k-mesh, at points where the ground state's bands lie at or near their edges, and where its own levels pointed to a narrower gap. So a place that symmetry doesn't fix is usually taken from those bands, and is only rough.", "Coordinates of k are in the reciprocal axes of the conventional cell."], "values": {"band_gap_eV": 2.52, "gap_type": "indirect", "valence_top_at": "near k = (0.42, 0, 0.25)", "conduction_bottom_at": "Γ", "least_direct_gap_eV": 2.57, "least_direct_gap_at": "Γ", "band_gap_with_spin_orbit_eV": 2.5}, "structure": {"cell": {"a": 7.264, "b": 7.189, "c": 9.512, "beta": 108.55}, "sites": [["Rb", "2e", 0.2018, 0.25, 0.4226], ["Ba", "2e", 0.274, 0.25, 0.9565], ["Nb", "2e", 0.6948, 0.25, 0.7951], ["Se", "2e", 0.8728, 0.25, 0.0563], ["Se", "2e", 0.9061, 0.25, 0.6468], ["Se", "4f", 0.4803, 0.5115, 0.7433]], "relaxed_in": "r²SCAN+rVV10", "starting_structure": "a calculated one from the Alexandria database"}, "ground_state": {"method": "r²SCAN+rVV10", "program": "dft", "energy_above_hull_meV_per_atom": 0, "band_gap_eV": 2.01, "magnetic_order": "none"}, "notes_on_the_results": {"notes": ["The gap with spin–orbit coupling is HSE06's, less the 0.02 eV that the coupling takes from the gap in r²SCAN on this structure."]}, "run_times": {"this_property": ["HSE06 single point with band energies (14 atoms, 24 k-points, bands at 6 k-points): 47 s on 16 vCPUs (Intel Xeon).", "r²SCAN single point, 2 runs (14 atoms): 15 s (24 k-points) and 33 s (80 k-points) on 4 vCPUs (Intel Xeon).", "r²SCAN single point with band energies (14 atoms, 24 k-points, bands at 76 k-points): 28 s on 16 vCPUs (Intel Xeon).", "r²SCAN single point with band energies, 2 runs (14 atoms, 24 k-points): 20 s (bands at 10 k-points) and 39 s (bands at 23 k-points) on 4 vCPUs (Intel Xeon).", "r²SCAN+SOC single point with band energies (14 atoms, 24 k-points, with a search for the band edges over many further k-points): 36 s on 16 vCPUs (Intel Xeon).", "Together these used 37 vCPU-minutes.", "Of these, the runs added for a study of the band edges with spin–orbit coupling (methods run: r²SCAN, r²SCAN+SOC) used 24 vCPU-minutes.", "A calculation may also rest on runs that weren't added for it."]}}